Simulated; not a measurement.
{"formula": "KMnPuBr6", "space_group": "P-31c", "property": "magnetic ordering temperature, exchange couplings and magnons", "method": {"name": "r²SCAN+U (U = 1.7 eV on Mn and 1 eV on Pu) fit to collinear orders' energies, with a classical Monte Carlo", "program": "The DFT code and UppASD 6.0.2", "known_error": "On oxides and fluorides with a U it was mostly too low, and came within a quarter of the measured ordering temperature for 7 of 9 in our first test but only 1 of 11 in a second, where it gave 0.1 to 2 times the measured one, and it was far too high for a ferromagnetic iodide."}, "notes": ["The couplings are from the energies of collinear orders, with the relaxed crystal held. 12 runs were made, in cells of up to 36 atoms. The k-meshes have 8 to 32 points. The order's distortion, which is averaged out of the structure, is left out of these runs too. It lowers the calculated order, so the model can understate that order's stability and its ordering temperature.", "The Curie–Weiss temperature is much rougher than an ordering temperature, and can have the wrong sign where couplings compete.", "With the same couplings, quantum spins S would have mean-field and Curie–Weiss temperatures (S + 1)/S times as large as these classical ones.", "With a U the couplings and magnons may still be too strong. Classical spins order too low, which can hide that in the temperature.", "The remaining notes are on the crystal's structure and ground state.", "In our tests on five chlorides and bromides, the gap in r²SCAN with a U was up to 1.5 eV too narrow.", "With spin–orbit coupling a gap in r²SCAN+U is usually too narrow, so it needn't be nearer the real one than the gap without.", "r²SCAN+U can choose the wrong magnetic order, or give one to a crystal that really has none."], "caution": "Some of these results are doubtful; see the notes after them.", "structure": {"cell": {"a": 7.249, "c": 14.17}, "sites": [["K", "2b", 0, 0, 0], ["Mn", "2c", "1/3", "2/3", 0.25], ["Pu", "2d", "2/3", "1/3", 0.25], ["Br", "12i", 0.0185, 0.375, 0.1379]], "relaxed_in": "r²SCAN+U (U = 1.7 eV on Mn and 1 eV on Pu)", "starting_structure": "a calculated one from the Alexandria database"}, "values": {"neel_temperature_K": null}, "ground_state": {"method": "r²SCAN+U", "program": "dft", "energy_above_hull_meV_per_atom": 20, "magnetic_order": "antiferromagnetic"}, "notes_on_the_results": {"notes": ["Because of the f moments of Pu, none of the figures below is given as a value.", "They are fitted to E = −Σ J e·e over pairs of unit vectors, so a positive J favours parallel spins. There are 7 couplings, out to 8.4 Å, which take in those of longer bonds. Of the couplings, 5 are too small to tell from none, and taken as none. The fit misses the energies by 0.04 meV per spin, where those energies span 1.7 meV per spin. So large a misfit could hide weak couplings that matter, so the results are rough. The spins are Mn 5.0 and Pu 5.0 μB, by the orders' net moments. Spin–orbit coupling is left out, and the functional describes the f moments of Pu badly, so what follows may be far from the truth.", "The chief couplings in meV, each with the first atom's number of such neighbours and how their spins lie: Mn–Pu −0.55 (3 at 4.19 Å, opposed), +0.03 (3 at 8.37 Å, opposed).", "All of one atom's couplings add up to: Mn +1.58, Pu +1.58 meV. In such a sum each counts as positive where it favours this order. In the model, parallel spins lie 1.6 meV per spin above this order, with the structure held.", "In the model this order is stable against every small turn, so no spiral, canting or other order lies lower.", "In a classical Monte Carlo (UppASD) it orders at 2.0 K, against 6.1 K in mean field. In one direction its order has next to no stiffness, since its layers or chains are hardly coupled or since couplings cancel, and a lone layer or chain of such spins never quite orders. So the Monte Carlo's figure is only an estimate: the temperature at which the order spreads across the finite sample that was simulated, or across one of its layers. Whether and where the real crystal orders would depend on its anisotropy and on quantum fluctuations, which are left out. The Curie–Weiss temperature is −6.1 K for these classical spins.", "Magnons, by UppASD's linear spin-wave theory without anisotropy: their band is 0.63 meV wide, and long waves travel at 0.26 km/s in the fastest direction. The long waves' speed in the slowest direction couldn't be settled.", "The remaining notes are on the crystal's structure and ground state.", "The ground state's moments on plutonium are the spins alone, without the orbital moments that spin–orbit coupling brings. The real moments on plutonium, and their order, may be quite different, or they may vanish.", "An order of the f orbitals strains the crystal by up to 0.2% and shifts atoms by up to 0.02 Å, which is averaged out in the structure that is given."]}, "run_times": {"this_property": ["r²SCAN+U single point, 5 runs (18 atoms, 32 k-points, spin-polarised): 2.5 to 4.3 min each on 4 vCPUs (Intel Xeon), summing to 18 min.", "r²SCAN+U single point, 7 runs (36 atoms, 8 k-points, spin-polarised): 83 s to 2.2 min each on 16 vCPUs (Intel Xeon), summing to 13 min.", "UppASD, classical Heisenberg Monte Carlo temperature scan with the model's ground state and spin waves (4 spins and 12 couplings per cell, supercells of some thousands of spins): 41 s on 16 vCPUs (AMD EPYC).", "Together these used 4.9 vCPU-hours."]}}